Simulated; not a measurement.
{"formula": "K2Mn(SO4)2·2H2O", "space_group": "P-1", "property": "phonon spectrum", "method": {"name": "harmonic phonons by finite displacements in r²SCAN+U", "program": "The DFT code for the forces and phonopy 4.13 for the interpolation, with our own scripts for the force constants and sums", "known_error": "In our tests of r²SCAN on magnetic insulators, mostly with a U, the highest optical frequency at Γ, without any longitudinal shift, was typically 1% from the measured one and at worst 35% (17 crystals), and the entropy, which lacks the spins' part, up to 22% too low (4)."}, "notes": ["The force constants are from frozen waves at 8 distinct wavevectors, on a superlattice that is at least 13 Å across.", "The LO–TO splitting is from Born charges and ε∞ found by perturbation theory with PBEsol+U, on the crystal as relaxed in PBEsol+U, with a U of 3.9 eV on Mn, so the longitudinal modes and the highest frequency are less sure than the rest.", "The optical frequencies at Γ are without the shift of the longitudinal modes.", "The sums over the modes are given whether or not the crystal survives to each temperature, and leave out anharmonicity, thermal expansion and the spins' part.", "An instability between the calculated wavevectors could be missed, as could a weak one to a uniform strain.", "The Debye temperature is that of a Debye spectrum with the same mean frequency, and can lie far from the usual one, which rests on the sound waves.", "The dispersion's lines are in the reciprocal axes of the conventional cell, and run from Γ up to the wave that doubles the primitive cell. A point with * is interpolated, which is least sure for the lowest branches, and can make a real mode imaginary. At ζ = 0 the longitudinal modes have their shift for that direction. Only the lowest and the highest modes are listed, and … stands for the rest.", "Wavevectors q are in the reciprocal axes of the conventional cell.", "The remaining notes are on the crystal's structure and ground state.", "In our tests on oxides of divalent Mn or Ni, the gap in r²SCAN with a U was mostly too narrow, by up to 1.8 eV.", "r²SCAN+U can choose the wrong magnetic order, or give one to a crystal that really has none."], "structure": {"cell": {"a": 6.543, "b": 7.312, "c": 10.693, "alpha": 72.76, "beta": 74.07, "gamma": 69.93}, "sites": [["K", "2i", 0.2102, 0.249, 0.0994], ["K", "2i", 0.2635, 0.733, 0.43], ["Mn", "2i", 0.2465, 0.0321, 0.7496], ["H", "2i", 0.1616, 0.4315, 0.7173], ["H", "2i", 0.2638, 0.6563, 0.8612], ["H", "2i", 0.3694, 0.6769, 0.7082], ["H", "2i", 0.3659, 0.3355, 0.7923], ["S", "2i", 0.2559, 0.7748, 0.075], ["S", "2i", 0.2679, 0.2274, 0.4138], ["O", "2i", 0.0746, 0.3693, 0.36], ["O", "2i", 0.1113, 0.8752, 0.1846], ["O", "2i", 0.142, 0.6585, 0.0417], ["O", "2i", 0.1903, 0.1068, 0.5468], ["O", "2i", 0.235, 0.7271, 0.7721], ["O", "2i", 0.2931, 0.3187, 0.729], ["O", "2i", 0.3087, 0.9327, 0.9558], ["O", "2i", 0.3929, 0.087, 0.323], ["O", "2i", 0.4165, 0.3324, 0.4255], ["O", "2i", 0.4646, 0.6446, 0.1184]], "relaxed_in": "r²SCAN+U (U = 1.7 eV on Mn)", "starting_structure": "a measured one from the Crystallography Open Database"}, "values": {"has_imaginary_modes": false, "highest_frequency_cm-1": 3634, "optical_frequencies_at_gamma_cm-1": [63, 67, 69, 74, 83, 91, 92, 95, 101, 103, 105, 109, 110, 114, 119, 119, 125, 128, 130, 137, 138, 145, 151, 151, 152, 154, 157, 163, 163, 165, 168, 174, 177, 180, 185, 192, 194, 201, 207, 210, 218, 225, 226, 231, 234, 253, 261, 323, 323, 363, 366, 431, 434, 437, 442, 456, 462, 465, 477, 503, 513, 574, 591, 593, 594, 606, 608, 609, 610, 613, 617, 617, 618, 622, 623, 690, 692, 797, 798, 856, 861, 943, 948, 977, 978, 979, 982, 1042, 1053, 1071, 1091, 1094, 1097, 1125, 1131, 1140, 1163, 1166, 1171, 1578, 1582, 1626, 1627, 3318, 3321, 3368, 3371, 3556, 3557, 3610, 3610], "highest_longitudinal_frequency_at_gamma_cm-1": 3634, "frequencies_at_zone_boundary_cm-1": {"q = (0, 0, 1/2)": [32, 38, 50, 53, 70, 77, 80, 83, 87, 91, 94, 97, 98, 106, 110, 113, 114, 118, 119, 127, 127, 132, 136, 140, 143, 144, 146, 153, 155, 155, 160, 164, 169, 170, 171, 178, 185, 186, 194, 198, 204, 204, 211, 217, 228, 229, 234, 242, 270, 276, 323, 323, 365, 366, 431, 435, 438, 440, 459, 462, 470, 476, 505, 520, 591, 594, 598, 600, 608, 608, 609, 610, 614, 615, 618, 618, 622, 624, 692, 692, 798, 799, 857, 861, 947, 948, 977, 978, 980, 981, 1054, 1057, 1085, 1086, 1108, 1117, 1122, 1137, 1143, 1163, 1174, 1178, 1580, 1580, 1626, 1627, 3322, 3326, 3371, 3374, 3558, 3566, 3611, 3612], "q = (0, 1/2, 0)": [35, 42, 68, 69, 72, 74, 84, 88, 89, 93, 106, 108, 111, 111, 115, 116, 118, 121, 121, 128, 131, 138, 138, 142, 142, 147, 148, 152, 155, 156, 160, 164, 167, 170, 177, 178, 180, 184, 193, 194, 198, 201, 212, 217, 225, 226, 237, 239, 253, 262, 306, 310, 378, 383, 431, 432, 435, 442, 458, 459, 466, 476, 506, 521, 579, 585, 596, 601, 605, 605, 606, 610, 611, 616, 618, 620, 623, 627, 690, 691, 798, 800, 856, 866, 943, 949, 977, 978, 981, 982, 1041, 1055, 1067, 1098, 1102, 1121, 1124, 1141, 1155, 1160, 1174, 1180, 1578, 1585, 1626, 1627, 3317, 3321, 3367, 3372, 3555, 3556, 3610, 3618], "q = (1/2, 1/2, 1/2)": [45, 60, 60, 65, 77, 82, 83, 88, 93, 97, 102, 106, 107, 109, 110, 112, 115, 117, 118, 123, 131, 134, 135, 137, 142, 145, 149, 150, 153, 157, 160, 162, 165, 171, 179, 182, 184, 185, 189, 194, 200, 205, 213, 220, 227, 228, 235, 238, 255, 257, 310, 314, 377, 379, 430, 433, 437, 437, 452, 462, 470, 477, 505, 514, 573, 577, 591, 595, 601, 604, 606, 608, 613, 614, 617, 626, 629, 633, 696, 702, 799, 800, 860, 861, 947, 956, 977, 979, 979, 983, 1036, 1062, 1072, 1091, 1094, 1099, 1125, 1137, 1143, 1165, 1177, 1212, 1578, 1581, 1626, 1626, 3321, 3322, 3371, 3383, 3553, 3557, 3612, 3612], "q = (0, 1/2, 1/2)": [48, 57, 66, 69, 72, 74, 86, 88, 95, 97, 104, 105, 107, 107, 117, 118, 121, 125, 129, 130, 132, 132, 136, 138, 141, 141, 148, 149, 154, 157, 157, 164, 167, 169, 173, 183, 184, 188, 192, 196, 197, 203, 211, 216, 224, 225, 236, 236, 259, 264, 307, 308, 378, 381, 430, 434, 435, 439, 459, 460, 468, 474, 506, 524, 582, 585, 599, 599, 603, 606, 609, 610, 612, 613, 618, 621, 623, 625, 690, 690, 798, 800, 856, 864, 944, 950, 978, 978, 980, 980, 1050, 1058, 1076, 1080, 1114, 1118, 1124, 1135, 1158, 1163, 1165, 1180, 1579, 1582, 1626, 1627, 3318, 3324, 3368, 3372, 3555, 3558, 3612, 3615], "q = (1/2, 0, 1/2)": [52, 57, 60, 69, 70, 75, 76, 77, 81, 84, 91, 95, 103, 110, 110, 113, 114, 115, 121, 123, 127, 129, 134, 138, 142, 144, 147, 148, 158, 161, 161, 162, 170, 174, 179, 180, 180, 183, 189, 192, 202, 205, 209, 217, 228, 229, 242, 243, 253, 262, 321, 325, 364, 366, 432, 433, 437, 439, 454, 461, 469, 479, 505, 516, 574, 577, 595, 602, 602, 603, 606, 606, 611, 614, 620, 620, 629, 634, 701, 703, 797, 798, 859, 861, 946, 952, 978, 978, 981, 983, 1035, 1060, 1073, 1094, 1100, 1102, 1112, 1130, 1147, 1165, 1178, 1220, 1579, 1582, 1627, 1627, 3323, 3324, 3375, 3378, 3554, 3559, 3614, 3615], "q = (1/2, 0, 0)": [52, 59, 64, 67, 73, 73, 81, 81, 85, 95, 97, 97, 99, 105, 106, 109, 114, 114, 121, 122, 128, 136, 136, 137, 141, 146, 148, 150, 155, 157, 158, 165, 171, 175, 178, 178, 179, 188, 192, 193, 195, 201, 211, 219, 227, 229, 234, 237, 257, 266, 323, 324, 364, 366, 432, 435, 436, 438, 456, 465, 470, 476, 503, 515, 576, 576, 596, 599, 601, 602, 606, 609, 609, 614, 620, 622, 631, 632, 699, 705, 797, 798, 857, 861, 947, 952, 978, 979, 980, 983, 1054, 1054, 1075, 1078, 1100, 1107, 1114, 1126, 1146, 1159, 1202, 1203, 1578, 1583, 1627, 1627, 3321, 3326, 3374, 3379, 3553, 3559, 3613, 3616], "q = (1/2, 1/2, 0)": [57, 61, 69, 77, 78, 86, 87, 88, 92, 92, 93, 102, 103, 106, 112, 114, 117, 118, 125, 126, 128, 130, 134, 139, 139, 144, 148, 149, 152, 153, 161, 165, 167, 171, 180, 182, 183, 188, 191, 194, 201, 201, 206, 218, 226, 229, 234, 238, 259, 260, 311, 312, 377, 379, 431, 434, 436, 437, 458, 465, 467, 475, 505, 513, 575, 575, 592, 594, 601, 602, 607, 610, 613, 614, 616, 624, 628, 634, 698, 698, 798, 800, 858, 860, 951, 956, 977, 978, 980, 983, 1049, 1053, 1081, 1086, 1093, 1109, 1119, 1133, 1140, 1171, 1184, 1200, 1577, 1582, 1626, 1627, 3322, 3322, 3372, 3381, 3555, 3556, 3611, 3612]}, "dispersion_cm-1": {"(ζ, 0, 0)": {"ζ = 0": [0, 0, 0, 63, 67, 69, 74, 83, 91, 93, 95, 101, 103, 105, 109, 110, 114, "…", 3382, 3556, 3557, 3610, 3624], "ζ = 1/4*": [31, 39, 60, 64, 67, 71, 73, 80, 86, 89, 95, 96, 103, 104, 109, "…", 3381, 3554, 3559, 3611, 3621], "ζ = 1/2": [52, 59, 64, 67, 73, 73, 81, 81, 85, 95, 97, 97, 99, 105, 106, "…", 3379, 3553, 3559, 3613, 3616]}, "(0, ζ, 0)": {"ζ = 0": [0, 0, 0, 63, 67, 69, 74, 83, 91, 94, 95, 101, 103, 105, 109, 111, 114, "…", 3371, 3556, 3557, 3610, 3621], "ζ = 1/4*": [25, 28, 54, 62, 71, 74, 77, 84, 90, 94, 100, 104, 106, 108, 112, "…", 3372, 3556, 3557, 3610, 3620], "ζ = 1/2": [35, 42, 68, 69, 72, 74, 84, 88, 89, 93, 106, 108, 111, 111, 115, "…", 3372, 3555, 3556, 3610, 3618]}, "(0, 0, ζ)": {"ζ = 0": [0, 0, 0, 63, 67, 69, 74, 83, 91, 93, 95, 101, 103, 107, 109, 113, 114, "…", 3376, 3557, 3570, 3610, 3614], "ζ = 1/4*": [17, 25, 46, 54, 66, 73, 76, 79, 88, 92, 95, 100, 104, 105, 110, "…", 3375, 3558, 3568, 3611, 3613], "ζ = 1/2": [32, 38, 50, 53, 70, 77, 80, 83, 87, 91, 94, 97, 98, 106, 110, "…", 3374, 3558, 3566, 3611, 3612]}}, "density_of_states": {"bin_width_cm-1": 200, "percent_of_modes": [36, 12, 12, 12, 7, 10, 0, 2, 2, 0, 0, 0, 0, 0, 0, 0, 4, 2, 2]}, "mean_frequency_cm-1": 701, "mean_frequency_by_element_cm-1": {"K": 124, "Mn": 180, "H": 1698, "S": 677, "O": 474}, "debye_temperature_of_the_mean_frequency_K": 1345, "widest_gap_cm-1": 1690, "branch_groups": [{"branches": 50, "range_cm-1": [0, 287], "kinetic_energy_percent": {"O": 55, "K": 24, "Mn": 11}}, {"branches": 2, "range_cm-1": [306, 327], "kinetic_energy_percent": {"O": 89}}, {"branches": 2, "range_cm-1": [363, 383], "kinetic_energy_percent": {"O": 68, "Mn": 24}}, {"branches": 4, "range_cm-1": [430, 443], "kinetic_energy_percent": {"O": 98}}, {"branches": 4, "range_cm-1": [452, 479], "kinetic_energy_percent": {"O": 94}}, {"branches": 1, "range_cm-1": [503, 506], "kinetic_energy_percent": {"H": 66, "O": 31}}, {"branches": 1, "range_cm-1": [512, 527], "kinetic_energy_percent": {"H": 74, "O": 23}}, {"branches": 14, "range_cm-1": [573, 635], "kinetic_energy_percent": {"O": 67, "S": 18, "H": 15}}, {"branches": 2, "range_cm-1": [689, 709], "kinetic_energy_percent": {"H": 86, "O": 13}}, {"branches": 2, "range_cm-1": [797, 804], "kinetic_energy_percent": {"H": 97}}, {"branches": 2, "range_cm-1": [856, 870], "kinetic_energy_percent": {"H": 93}}, {"branches": 2, "range_cm-1": [943, 957], "kinetic_energy_percent": {"H": 87, "O": 12}}, {"branches": 4, "range_cm-1": [977, 983], "kinetic_energy_percent": {"O": 95}}, {"branches": 12, "range_cm-1": [1035, 1223], "kinetic_energy_percent": {"O": 54, "S": 44}}, {"branches": 2, "range_cm-1": [1577, 1586], "kinetic_energy_percent": {"H": 93}}, {"branches": 2, "range_cm-1": [1625, 1627], "kinetic_energy_percent": {"H": 94}}, {"branches": 2, "range_cm-1": [3317, 3338], "kinetic_energy_percent": {"H": 94}}, {"branches": 2, "range_cm-1": [3367, 3394], "kinetic_energy_percent": {"H": 94}}, {"branches": 2, "range_cm-1": [3553, 3570], "kinetic_energy_percent": {"H": 94}}, {"branches": 2, "range_cm-1": [3610, 3634], "kinetic_energy_percent": {"H": 94}}], "zero_point_energy_meV_per_atom": 130.4, "vibrational_free_energy_meV_per_atom": {"50 K": 130, "100 K": 128, "200 K": 118, "298 K": 103, "600 K": 25, "1000 K": -126}, "vibrational_entropy_J_per_K_mol_atoms": {"50 K": 1.8, "100 K": 5.8, "200 K": 12.8, "298 K": 18.3, "600 K": 30.6, "1000 K": 41.4}, "isochoric_heat_capacity_J_per_K_mol_atoms": {"50 K": 3.7, "100 K": 7.9, "200 K": 12.4, "298 K": 15.3, "600 K": 19.8, "1000 K": 22.0}, "isochoric_specific_heat_at_298_K_J_per_g_K": 0.803, "mean_on_site_force_constant_N_per_m": {"K": 41, "Mn": 141, "H": 264, "S": 1227, "O": 392}, "rms_displacement_along_one_axis_at_298_K_Å": {"K": 0.142, "Mn": 0.109, "H": 0.189, "S": 0.104, "O": 0.134}, "rms_displacement_along_one_axis_at_0_K_Å": {"K": 0.064, "Mn": 0.048, "H": 0.142, "S": 0.046, "O": 0.068}, "rms_displacement_by_axis_at_298_K_Å": {"K": {"a": 0.131, "b": 0.147, "c": 0.158}, "Mn": {"a": 0.111, "b": 0.11, "c": 0.108}, "H": {"a": 0.195, "b": 0.174, "c": 0.19}, "S": {"a": 0.106, "b": 0.114, "c": 0.098}, "O": {"a": 0.134, "b": 0.139, "c": 0.13}}}, "ground_state": {"method": "r²SCAN+U", "program": "dft", "energy_above_hull_meV_per_atom": 0, "magnetic_order": "antiferromagnetic"}, "notes_on_the_results": {"notes": ["The zone's boundary is listed only where a wave doubles the cell. The softest mode there has 44% of its kinetic energy on O, 24% on K, 16% on S and 14% on Mn, and moves the atoms mostly along b.", "The forces are those of its calculated antiferromagnetic order at 0 K."]}, "run_times": {"this_property": ["r²SCAN+U single point, 523 runs (spin-polarised): from 14 s (38 atoms, 32 k-points) to 2.5 min (76 atoms, 16 k-points) on 16 vCPUs, summing to 8.5 h.", "PBEsol+U single point, 2 runs (38 atoms, spin-polarised): 11 s (24 k-points) and 36 s (90 k-points) on 16 vCPUs (AMD EPYC).", "PBEsol+U relaxation (38 atoms, 24 k-points, spin-polarised, 7 steps): 25 s on 16 vCPUs (AMD EPYC).", "PBEsol+U single point with band energies, 2 runs (38 atoms, 90 k-points, spin-polarised): 79 s (bands at 37 k-points) and 2.5 min (bands at 114 k-points) on 16 vCPUs.", "PBEsol+U DFPT permittivity and Born charges with their ground state (38 atoms, 18 k-points, further k-points of its own for the field's response, spin-polarised): 1.7 min on 16 vCPUs (Intel Xeon).", "phonopy, phonon spectrum and thermal properties from given force constants (38 atoms): 16 s on 4 vCPUs (AMD EPYC).", "phonopy, phonon density of states from given force constants (38 atoms): 6 s on 4 vCPUs (AMD EPYC).", "phonopy, phonon dispersion from given force constants (38 atoms): 2 s on 4 vCPUs (AMD EPYC).", "Together these used 137 vCPU-hours."]}}